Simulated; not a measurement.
{"formula": "Li4CoGeO6", "space_group": "C2", "property": "magnetocrystalline anisotropy and orbital moments", "method": {"name": "r²SCAN with spin–orbit coupling, by second variation with a local stand-in for r²SCAN's exchange–correlation kernel in the spins' response", "program": "dft", "known_error": "Our tests hardly cover such a crystal, and so don't give its error."}, "notes": ["These values belong to the calculated collinear order, which may well not be the real one, and another order would have others.", "Orbital moments are means over a site's atoms, within atomic spheres, in second variation, and positive where parallel to the atom's spin.", "The finest k-mesh has 1,440 points, with 65 empty bands and a smearing of 0.05 eV.", "The anisotropy is for 0 K, and includes the dipolar energy. We haven't tested the orbital moments against measurements.", "An element's sites are numbered as they come in the structure.", "The remaining notes are on the crystal's structure and ground state.", "In our tests on oxides, the gap in r²SCAN with a U missed measured ones by 0.5 eV on average, and was about as often too wide as too narrow.", "r²SCAN+U can choose the wrong magnetic order, or give one to a crystal that really has none."], "caution": "Some of these results are doubtful; see the notes after them.", "structure": {"cell": {"a": 4.921, "b": 8.458, "c": 5.01, "beta": 109.5}, "sites": [["Li", "2a", 0, 0, 0], ["Li", "2a", 0, 0.3214, 0], ["Li", "2a", 0, 0.6401, 0], ["Li", "2b", 0, 0.1549, 0.5], ["Co", "2b", 0, 0.4867, 0.5], ["Ge", "2b", 0, 0.8245, 0.5], ["O", "4c", 0.2137, 0.6565, 0.7241], ["O", "4c", 0.2494, 0.8392, 0.2788], ["O", "4c", 0.2469, 0.4767, 0.2756]], "relaxed_in": "r²SCAN+U (U = 2.3 eV on Co)", "starting_structure": "a calculated one from the Open Quantum Materials Database"}, "values": {"anisotropy_constant_MJ_per_m3": 0.43, "anisotropy_energy_meV_per_magnetic_atom": 0.27, "easy_axis": "[1 0 −0.87]", "direction_is_clear_of_the_known_error": null, "spin_magnetisation_T": 0.12, "orbital_moments_μB": {"spins along [1 0 −0.87]": {"Co": -0.004, "O2": 0.004}, "spins along [0.96 0 1]": {"Co": 0.048, "O2": 0.002}}}, "ground_state": {"method": "r²SCAN+U", "program": "dft", "energy_above_hull_meV_per_atom": 0, "magnetic_order": "ferromagnetic", "kind_of_order_is_decided_in_this_method": false}, "notes_on_the_results": {"notes": ["These values may be far off, even in sign, since it is an insulator whose Co has 3 of one spin's d orbitals, and 2 of the other's, over 80% full.", "Spin–orbit coupling is added to the collinear state by second variation. In r²SCAN the spin moments within atomic spheres are Co 0.81, O2 0.07 μB. This calculation leaves out the U, so its moments and gap differ from the ground state's. Without spin–orbit coupling, and on a rough k-mesh, the gap is about 0.7 eV.", "The easiest direction comes out as [1 0 −0.87]. Spins along [0.96 0 1] cost 0.266 meV per magnetic atom more, and along b, the hardest, 0.268. The barrier between the first two is K = 0.43 MJ/m³. In our tests on insulators semilocal functionals have missed by as much as this K, so which direction is easiest is in some doubt.", "In meV per magnetic atom, the energy along [0.96 0 1] less that along [1 0 −0.87] is made of +0.269 from spin–orbit coupling in second variation and −0.003 from the dipolar fields of every atom's moment, an anion's too (without a sample's shape). Half the change in each element's spin–orbit energy is Li +0.000, Co +0.253, Ge −0.002, O −0.002. That splits what two elements cause together equally between them, and would add up to the first part if second order were exact.", "The anisotropy field 2|K|/M would be 9.2 T and the hardness 6.23, but no field, magnetic hardness or energy product is given as a value where μ₀M is under 0.2 T.", "The DFT code's own check of how the spins respond is poor here, so second variation may be far off a self-consistent result.", "The remaining notes are on the crystal's structure and ground state.", "The magnetic order is undecided, since the lowest states are too close to rank with confidence.", "The gap depends on the order: in r²SCAN+U and on the same k-points, another state, with opposed spins and no net moment, has a gap that is 0.11 eV wider."]}, "run_times": {"this_property": ["r²SCAN single point with force-theorem magnetic anisotropy (12 atoms, 100 k-points, spin-polarised): 76 s on 4 vCPUs (Intel Xeon).", "r²SCAN single point with force-theorem magnetic anisotropy, 2 runs (12 atoms, 180 k-points, spin-polarised): 46 s and 1.9 min (1,440-point k-mesh for the non-self-consistent bands) on 16 vCPUs (Intel Xeon).", "pymatgen, Ewald sums of magnetic dipoles: 1 s on 4 vCPUs (AMD EPYC).", "Together these used 47 vCPU-minutes."]}}